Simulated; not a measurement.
{"film": "amorphous Ga–Zn oxide (Ga:Zn = 2:1)", "defect": "one H in an oxygen vacancy", "method": "Plane-wave PAW DFT in VASP 6.6.1, with the potentials In_d, Ga_d_GW, Zn, O and H, at 450 eV, in a periodic amorphous cell of about 72 metal atoms, made self-consistent at the one k-point (¼, ¼, ¼). Each run begins with a rough one in PBEsol, which in a charged cell gives a BRMIX warning, as it starts from neutral atoms. Every run is a single point at a structure that r²SCAN relaxed in our DFT code, in a cell that a learned potential had quenched. A defect's structure is a minimum from a search about one site. It needn't be the lowest there, nor its charge the stable one. The cell has one defect for about 100 O, and a uniform background cancels any charge. Its O are matched to the perfect film's by the least movement, which also names any vacant site, and a distance from the defect is from the nearest of that site and its H. r²SCAN and LAK are meta-GGAs, and HSE06 is a screened hybrid. A quadrupole coupling, as NMR sees it, is C_Q = eQV_zz/h, where V_zz is the largest principal value in size of the electric field gradient at the nucleus, with the atoms at rest and no spin. η is that tensor's asymmetry, from 0 to 1, and near 1 the sign of C_Q means little. Q is 2.85783 for ²H, −25.58 for ¹⁷O, 772 for ¹¹⁵In, 107 for ⁷¹Ga and 122 for ⁶⁷Zn, in mb (Pyykkö, Mol. Phys. 116, 1328, 2018), the last good to 8%. The cores are frozen, so their polarisation is left out. The atoms described are any H, any hydroxyl's O, the nearest metal to any H on metal and, where electrons are trapped, the nearby metal or pair of metals whose spheres gain most s electrons in r²SCAN. Beside an H, those must also match the metals that hold the electrons in our DFT code. If that leaves no O or no metal, the most changed one is added, which is that within 4 Å whose 1s level the defect moves most, up or down. In, Ga and Zn count as bonded to O within 2.65, 2.35 and 2.5 Å, and to H within 2.45, 2.2 and 2.25, and H to O within 1.3.", "film's_making": "The film is modelled by 8 cubic, periodic and stoichiometric cells of 168 atoms, with no surface and no hydrogen of their own. A learned potential cooled each from a melt, at 10 K/ps from 1,900 to 700 K, at no pressure. r²SCAN relaxed the cells to zero pressure, though a cube keeps a shear stress of about 1 GPa, and aged them: it put a vacancy (neutral, and +2) or a proton at each O, or a hydride beside each metal atom, relaxed, undid that and relaxed again, and kept any form that was over 0.04 eV lower with no O–O or metal–metal bond. A wider search can still find lower ones. A sputtered or ALD film isn't made so, and its structure may differ.", "known_errors": "Against PySCF's r²SCAN with all electrons in 11 small molecules, the gradients at In, Ga and Zn were on average 10 to 12% too small with the usual potentials, and 2 to 4% with semicore ones, which free the next s and p shells. With either they were about 4% too small at O, and 3% too large at H. In four cells of amorphous InGaZnO₄, semicore potentials raised In's by 10%, Ga's by 9% and Zn's by 4%. No value here is corrected for that. In five defects' cells with the usual potentials, a cutoff of 600 eV or four k-points moved an element's in r²SCAN by under 1% on average. No larger cell was tried, and no second code has repeated a film.", "lab_check": "Against seven measured couplings of Zn, Ga and O in crystalline oxides and hydroxides, r²SCAN's median miss was 20%, which misses our bar of 15%, LAK's 20% and HSE06's 18%. r²SCAN's were 20 to 26% too small at three Ga, 43% at the one Zn, and up to 17% too large at three O. With semicore potentials, which we tried afterwards, its median miss was 18%. We found none at In or H, or in a film.", "series": "Quadrupole couplings: single H atoms in oxygen vacancies in amorphous Ga–Zn oxide (Ga:Zn = 2:1)", "cell": {"name": "cell 3, site 101", "atoms_with_no_defect": "Ga48 Zn24 O96", "side_Å": 12.69, "film's_density_g/cm³": 5.08}, "charge": "−1", "hydrogen_is": "H on metal", "metals_about_the_vacant_site_in_the_perfect_film": "Ga3", "atoms_within_4_Å_of_the_defect_or_described_below,_by_their_numbers_in_this_cell,_xyz_in_Å": "the vacant site: -0.52 -0.30 -0.45; H 167: 0.00 0.00 0.00; Ga 31: 1.03 1.15 -0.01; Ga 7: -0.10 -1.92 -0.29; Ga 0: -1.46 -0.73 -1.94; O 98: -0.05 1.62 1.82; O 95: 0.38 -1.92 1.50; Zn 55: -0.26 -0.29 2.44; O 78: 1.41 0.89 -2.00; O 89: -1.78 1.17 -2.39; O 73: 1.64 -1.89 -1.15; O 79: 2.63 0.75 0.81; O 130: 0.38 2.85 -0.56; O 108: -0.17 -1.08 -3.26; O 76: -2.35 1.94 0.40; Ga 15: 1.56 -0.83 -2.67; Ga 3: -0.91 3.09 0.78; O 123: -2.08 -0.74 2.51; Zn 52: -3.13 0.58 1.60; O 87: -0.52 -3.77 -0.36; O 105: -3.26 -1.22 -2.44; Zn 65: 0.00 2.37 -2.67; Ga 37: -3.05 2.00 -1.28; O 131: -4.04 -0.71 0.31; O 72: 1.30 0.08 3.59; Ga 2: 1.23 1.87 3.15; Ga 34: 3.96 -0.34 0.11", "about_this_form": ["Its H is bonded as at charge +1, and metals nearby trap the two further electrons. Except in Ga-rich films with no In, such forms nearly always lie over their site's form at +1 in HSE06, even with the Fermi level at the conduction edge."], "nuclei": [{"nucleus": "²H of atom 167", "is": "an H on metal", "neighbours_(and_how_many_O_each_metal_has)": "Ga at 1.55 Å (4 O), Ga at 1.94 Å (3 O); nearest O at 2.44 and 2.46 Å", "C_Q_MHz": {"r²SCAN": 0.087, "LAK": 0.09, "HSE06": 0.089}, "η": {"r²SCAN": 0.06, "LAK": 0.06, "HSE06": 0.06}}, {"nucleus": "¹⁷O of atom 108", "is": "the most changed O within 4 Å", "neighbours_(and_how_many_O_each_metal_has)": "Ga at 1.85 Å (4 O), Ga at 1.87 Å (3 O), Zn at 1.93 Å (4 O)", "from_the_defect_Å": 2.94, "in_the_perfect_film": "Ga at 1.82 Å (4 O), Ga at 1.87 Å (4 O), Zn at 1.98 Å (4 O)", "moved_from_there_Å": 0.18, "in_the_perfect_film_in_r²SCAN": {"C_Q_MHz": -4.18, "η": 0.95}, "C_Q_MHz": {"r²SCAN": 4.85, "LAK": 4.5, "HSE06": 5.05}, "η": {"r²SCAN": 0.46, "LAK": 0.51, "HSE06": 0.47}}, {"nucleus": "⁷¹Ga of atom 31", "is": "the nearest metal to an H on metal", "neighbours": "O at 1.84, 1.90, 2.04 and 2.18 Å; H at 1.55 Å; nearest metal Ga at 2.85 Å", "from_the_defect_Å": 1.55, "in_the_perfect_film": "O at 1.85, 1.88, 1.97, 2.02 and 2.03 Å; nearest metal Ga at 2.82 Å", "moved_from_there_Å": 0.23, "in_the_perfect_film_in_r²SCAN": {"C_Q_MHz": -15.4, "η": 0.41}, "C_Q_MHz": {"r²SCAN": 25.2, "LAK": 25.7, "HSE06": 26.1}, "η": {"r²SCAN": 0.47, "LAK": 0.46, "HSE06": 0.45}}, {"nucleus": "⁷¹Ga of atom 0", "is": "a metal with a share of the trapped electrons", "neighbours": "O at 1.87, 1.92 and 1.98 Å; nearest metal Ga at 2.45 Å", "from_the_defect_Å": 1.82, "in_the_perfect_film": "O at 1.82, 1.86, 1.87 and 1.88 Å; nearest metal Ga at 3.05 Å", "moved_from_there_Å": 0.44, "s_electrons_gained_in_r²SCAN": 0.12, "in_the_perfect_film_in_r²SCAN": {"C_Q_MHz": -14.6, "η": 0.82}, "C_Q_MHz": {"r²SCAN": 24.6, "LAK": 25.4, "HSE06": 25.5}, "η": {"r²SCAN": 0.73, "LAK": 0.8, "HSE06": 0.76}}, {"nucleus": "⁷¹Ga of atom 7", "is": "a metal with a share of the trapped electrons", "neighbours": "O at 1.85, 1.90 and 1.94 Å; H at 1.94 Å; nearest metal Ga at 2.45 Å", "from_the_defect_Å": 1.68, "in_the_perfect_film": "O at 1.80, 1.80, 1.85 and 1.85 Å; nearest metal Ga at 3.06 Å", "moved_from_there_Å": 0.41, "s_electrons_gained_in_r²SCAN": 0.06, "in_the_perfect_film_in_r²SCAN": {"C_Q_MHz": 10.7, "η": 0.14}, "C_Q_MHz": {"r²SCAN": -23.1, "LAK": -24.5, "HSE06": -24.4}, "η": {"r²SCAN": 0.47, "LAK": 0.44, "HSE06": 0.44}}], "other_atoms_within_4_Å": {"columns": "the atom (and its neighbours), its distance from the defect in Å, C_Q in MHz in the perfect film in r²SCAN, the same here in r²SCAN, LAK and HSE06, and η here in r²SCAN", "rows": ["O 98 (Ga3Zn) 2.44 2.73 -2.70 -2.56 -2.82 0.47", "O 95 (Ga2Zn) 2.47 4.59 4.86 4.49 5.06 0.89", "Zn 55 (4 O) 2.47 -31.7 28.3 28.7 28.6 0.80", "O 78 (Ga3Zn) 2.61 2.29 2.10 -2.00 2.20 0.98", "O 89 (Ga2Zn2) 2.74 2.94 2.54 2.44 2.62 0.70", "O 73 (Ga3) 2.75 5.63 5.86 5.53 6.03 0.26", "O 79 (Ga2Zn) 2.85 -4.75 4.28 4.07 4.37 0.92", "O 130 (Ga2Zn2) 2.92 3.40 3.15 3.02 3.32 0.09", "O 76 (Ga2Zn) 3.02 5.86 5.66 5.37 5.81 0.37", "Ga 15 (4 O) 3.09 -14.5 -8.4 -8.6 -8.9 0.17", "Ga 3 (5 O) 3.31 17.4 10.1 10.3 10.4 0.89", "O 123 (GaZn2) 3.34 5.53 5.53 5.18 5.70 0.56", "Zn 52 (4 O) 3.43 23.6 22.7 23.1 22.8 0.31", "O 87 (Ga3Zn, was Ga2Zn) 3.48 3.38 2.82 2.64 2.90 0.71", "O 105 (Ga3) 3.51 5.81 5.89 5.51 6.08 0.13", "Zn 65 (5 O, was 6 O) 3.51 19.4 22.8 23.4 23.0 0.21", "Ga 37 (4 O) 3.52 -10.4 14.0 14.0 14.4 0.69", "O 131 (Ga2Zn) 3.63 5.13 5.10 4.72 5.30 0.23", "O 72 (Ga2Zn) 3.82 5.29 5.29 4.97 5.45 0.67", "Ga 2 (4 O) 3.87 23.9 21.4 21.4 22.1 0.60", "Ga 34 (4 O) 3.98 15.9 15.3 15.3 15.9 0.55"]}, "run_times": ["r²SCAN ground state, with core levels and field gradients, in VASP, 2 runs (168 atoms): 536 to 660 s each on 16 vCPUs (AMD EPYC, Intel Xeon).", "LAK ground state, with core levels and field gradients, in VASP (168 atoms): 518 s on 16 vCPUs (Intel Xeon).", "HSE06 ground state, with core levels and field gradients, in VASP (168 atoms): 4,045 s on 16 vCPUs (AMD EPYC)."]}